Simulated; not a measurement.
{"formula": "Ba2NdSbO6", "space_group": "Fm-3m", "property": "Bader charges", "method": {"name": "r²SCAN, with Bader's analysis of the density", "program": "our DFT code", "known_error": "In our tests on ten compounds of lanthanides with 4f in the core, our DFT code's charge on the lanthanide was 0.03 to 0.08 e higher than VASP's, and no other element's differed by more."}, "notes": ["A Bader charge is not an oxidation state: in a salt it's usually smaller, and in an alloy it also counts how the atoms share the space.", "Our own script averages the atoms' charges, and gives any maximum of the density on a bond between two like atoms of a non-metal or metalloid to those atoms.", "The values leave out spin–orbit coupling.", "The remaining notes are on the crystal's structure and ground state.", "Nd is calculated as trivalent, with its 4f electrons held in the core, so their moment and levels are left out. Its PAW file is pslibrary's, regenerated with an added f projector that was set by agreement with VASP.", "The gap in r²SCAN is usually too narrow, but the 4f levels that are left out, above all Pr's and Tb's, can really lie inside a wide gap, and make the real one narrower still.", "The ground state's values with spin–orbit coupling are our DFT code's without it, plus the changes that VASP finds in r²SCAN, since our DFT code can't add it with our PAW files that hold 4f electrons in the core."], "caution": "The crystal's structure or ground state is in some doubt; see the notes after the results.", "values": {"mean_charges_e": {"Ba": 1.59, "Nd": 2.17, "Sb": 3.05, "O": -1.4}, "mean_basin_volumes_Å3": {"Ba": 23.9, "Nd": 15.5, "Sb": 8.7, "O": 14.5}}, "structure": {"cell": {"a": 8.6}, "sites": [["Ba", "8c", 0.25, 0.25, 0.25], ["Nd", "4a", 0, 0, 0], ["Sb", "4b", 0.5, 0.5, 0.5], ["O", "24e", 0.2688, 0, 0]], "relaxed_in": "r²SCAN", "starting_structure": "a calculated one from the Materials Project"}, "ground_state": {"method": "r²SCAN", "program": "our DFT code", "energy_above_hull_meV_per_atom": 5, "magnetic_order_without_4f_moments": "none"}, "notes_on_the_results": {"notes": ["The remaining notes are on the crystal's structure and ground state.", "The crystal lies 5 meV per atom above another structure of this formula, one from the Materials Project in space group R-3."]}, "run_times": {"this_property": ["Our DFT code, r²SCAN single point with Bader charges (10 atoms, 6×6×6 k-mesh): 14 s on 4 vCPUs (AMD EPYC)."]}}